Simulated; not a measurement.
{"formula": "InGa3Te4", "space_group": "P6_3mc", "property": "Bader charges", "method": {"name": "r²SCAN+rVV10, with Bader's analysis of the density", "program": "our DFT code", "known_error": "In our tests on over 100 crystals, our DFT code's and VASP's mean charges of an element differed by 0.01 e in the median, and by about 0.3 e at most, in perchlorates, where our DFT code's match a calculation with all the electrons."}, "notes": ["Sites are numbered by element in the order of the structure's list, and are given only where an element's atoms differ by 0.05 e or more.", "A Bader charge is not an oxidation state: in a salt it's usually smaller, and in an alloy it also counts how the atoms share the space.", "Our own script averages the atoms' charges, and gives any maximum of the density on a bond between two like atoms of a non-metal or metalloid to those atoms.", "The values leave out spin–orbit coupling.", "The remaining notes are on the crystal's structure and ground state.", "Without spin–orbit coupling, a narrow gap in r²SCAN+rVV10 of a compound of Sb, Te, Hg or Tl can be too wide as well as too narrow."], "structure": {"cell": {"a": 4.126, "c": 34.369}, "sites": [["In", "2a", 0, 0, 0], ["Ga", "2a", 0, 0, 0.0758], ["Ga", "2b", "1/3", "2/3", 0.2489], ["Ga", "2b", "1/3", "2/3", 0.3196], ["Te", "2a", 0, 0, 0.2131], ["Te", "2a", 0, 0, 0.3555], ["Te", "2b", "1/3", "2/3", 0.457], ["Te", "2b", "1/3", "2/3", 0.6119]], "relaxed_in": "r²SCAN+rVV10", "starting_structure": "a calculated one, made by putting other elements into a structure from the Materials Project or the Crystallography Open Database and relaxing it with the learned potential PET-OMat"}, "values": {"mean_charges_e": {"In": 0.59, "Ga": 0.48, "Te": -0.51}, "charges_of_unlike_sites_e": {"Te1": -0.5, "Te2": -0.49, "Te3": -0.56, "Te4": -0.49}, "mean_basin_volumes_Å3": {"In": 25.7, "Ga": 20.5, "Te": 41.5}}, "ground_state": {"method": "r²SCAN+rVV10", "program": "our DFT code", "energy_above_hull_meV_per_atom": 17, "magnetic_order": "none"}, "run_times": {"this_property": ["Our DFT code, r²SCAN+rVV10 single point with Bader charges (16 atoms, 162 k-points): 27 s on 16 vCPUs (AMD EPYC)."]}}